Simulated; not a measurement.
{"formula": "Na6PdCl8", "space_group": "Fm-3m", "property": "altermagnetism and spin splitting", "method": {"name": "r²SCAN", "program": "dft", "known_error": "Its classing of a given order agreed with a second analysis for all 137 antiferromagnets in our tests, so it is as sure as the calculated order and structure."}, "notes": ["The remaining notes are on the crystal's structure and ground state.", "r²SCAN can choose the wrong magnetic order, or give one to a crystal that really has none."], "caution": "The crystal's structure or ground state is in some doubt; see the notes after the results.", "structure": {"cell": {"a": 11.149}, "sites": [["Na", "24d", 0, 0.25, 0.25], ["Pd", "4a", 0, 0, 0], ["Cl", "8c", 0.25, 0.25, 0.25], ["Cl", "24e", 0.2296, 0, 0]], "relaxed_in": "r²SCAN", "starting_structure": "a calculated one from the Alexandria database"}, "values": {"is_altermagnet": false, "largest_spin_moment_within_a_sphere_μB": 1.26}, "ground_state": {"method": "r²SCAN", "program": "dft", "energy_above_hull_meV_per_atom": 15, "magnetic_order": "antiferromagnetic"}, "notes_on_the_results": {"notes": ["In the calculated order, spins are opposed in 2/3 of the Pd–Pd pairs at 7.88 Å and in none at 11.15 Å. The real crystal's pattern can be another.", "It isn't an altermagnet, since a translation takes one spin's atoms to the other's, which makes the two spins' bands the same at every k-point. None of the orders that were searched is one.", "The remaining notes are on the crystal's structure and ground state.", "Without a U, the gap in r²SCAN of a compound with moments on an open d shell can be several times too narrow."]}}